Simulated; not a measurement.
{"formula": "Mg2NiIr", "space_group": "Fm-3m", "property": "Mössbauer parameters", "of": {"nucleus": "193Ir"}, "method": {"name": "r²SCAN", "program": "dft", "known_error": "In our tests its isomer shifts missed 7 measured ones by 0.12 mm/s on average, of a range of 2.5, but none was in an alloy."}, "notes": ["The parameters are for atoms at rest. They are calculated with harder PAW data than usual. Velocities are for the γ ray of 73 keV.", "The isomer shift is against Ir metal, from the density at the nucleus by a straight line that is fitted to the measured shifts of 7 sites. So few sites make the known error itself unsure, and five of them are complex ions, which we calculated in salts of our own choice.", "The line was fitted to shifts from −2.26 to +0.26 mm/s, so one outside that range may be further off.", "The values leave out spin–orbit coupling."], "values": {"sites": {"Ir": {"isomer_shift_mm_per_s": 0.27, "quadrupole_splitting_mm_per_s": 0}}}, "structure": {"cell": {"a": 6.104}, "sites": [["Mg", "8c", 0.25, 0.25, 0.25], ["Ni", "4a", 0, 0, 0], ["Ir", "4b", 0.5, 0.5, 0.5]], "relaxed_in": "r²SCAN", "starting_structure": "a calculated one from the Alexandria database"}, "ground_state": {"method": "r²SCAN", "program": "dft", "energy_above_hull_meV_per_atom": 62, "magnetic_order": "none"}, "notes_on_the_results": {"notes": ["By Löwdin's projections, Ir's d orbitals hold 8.74 electrons. These counts move charge from anions to cations, so they compare only between sites with like neighbours, and to about 0.03 electron."]}, "run_times": {"this_property": ["r²SCAN single point with electric field gradients, 2 runs (4 atoms, 800 eV cutoff): 41 s (19×19×19 k-mesh) and 68 s (26×26×26 k-mesh) on 4 vCPUs.", "r²SCAN single point (4 atoms, 16×16×16 k-mesh): 8 s on 4 vCPUs (AMD EPYC).", "Together these used 7.8 vCPU-minutes."]}}